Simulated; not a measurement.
{"formula": "Pb2VO(SeO3)3", "space_group": "P2_1/c", "property": "refractive index and optical absorption", "method": {"name": "r²SCAN+U by independent particles, moved to HSE06's gap, without excitons, local fields, phonons or spin–orbit coupling", "program": "dft", "known_error": "We have no test on magnets, and in our tests on 54 other crystals with direct gaps over 1.2 eV, it missed the refractive index measured below the gap by 3% on average."}, "notes": ["In a magnet one shift for all transitions is crude, and those within an ion's own shell, which colour many such crystals, are missing. If p, d or f levels of Pb form a band edge, spin–orbit coupling mixes them, which can brighten a weak or forbidden transition, though not one that parity forbids, and can shrink the spread between polarisations.", "The onsets share the error of HSE06's gap. In our tests on seven magnetic oxides of Ti or V, HSE06's gap was 0.9 to 2.2 eV wider than the measured one.", "Coordinates of k are in the reciprocal axes of the conventional cell.", "The remaining notes are on the crystal's structure and ground state.", "r²SCAN+U can choose the wrong magnetic order, or give one to a crystal that really has none.", "A U can give moments to a compound with one d electron that really has none, as it does the metal SrVO₃, and VO₂, whose ions really pair."], "caution": "Some of these results are doubtful; see the notes after them.", "values": {"refractive_index_at_long_wavelengths": 2.02, "electronic_permittivity": 4.09, "refractive_index_at_589_nm": 2.07, "refractive_index_at_589_nm_by_polarisation": {"at 10° from c": 2.03, "along b": 2.07, "nearly perpendicular to the bc plane": 2.11}, "birefringence_at_long_wavelengths": 0.068, "birefringence_at_589_nm": 0.074, "abbe_number": 30, "onset_of_direct_absorption_at_1_per_μm_eV": 4.56, "onset_above_band_gap_eV": 0.99, "onset_of_direct_absorption_at_10_per_μm_eV": 5.23, "direct_absorption_at_589_nm_per_μm": 0, "efficiency_of_an_ideal_solar_cell_0.5_μm_thick_by_direct_absorption_percent": 0.4}, "structure": {"cell": {"a": 5.195, "b": 16.151, "c": 12.417, "beta": 113.81}, "sites": [["Pb", "4e", 0.0663, 0.0078, 0.3164], ["Pb", "4e", 0.2977, 0.5876, 0.562], ["V", "4e", 0.3199, 0.6936, 0.0634], ["Se", "4e", 0.0365, 0.2089, 0.7906], ["Se", "4e", 0.3137, 0.1474, 0.5847], ["Se", "4e", 0.4018, 0.1259, 0.1557], ["O", "4e", 0.0069, 0.1147, 0.4692], ["O", "4e", 0.011, 0.1105, 0.8371], ["O", "4e", 0.1384, 0.7334, 0.4728], ["O", "4e", 0.1438, 0.0519, 0.095], ["O", "4e", 0.2517, 0.7461, 0.2007], ["O", "4e", 0.3174, 0.2428, 0.9102], ["O", "4e", 0.3197, 0.5706, 0.3445], ["O", "4e", 0.3556, 0.0719, 0.6839], ["O", "4e", 0.4327, 0.1176, 0.2976], ["O", "4e", 0.4317, 0.617, 0.9644]], "relaxed_in": "r²SCAN+U (U = 1 eV on V)", "starting_structure": "a calculated one from the Materials Project"}, "ground_state": {"method": "r²SCAN+U", "program": "dft", "energy_above_hull_meV_per_atom": 0, "magnetic_order": "ferromagnetic", "kind_of_order_is_decided_in_this_method": false}, "notes_on_the_results": {"notes": ["Every transition is moved up by 1.50 eV, which makes the least direct gap 3.59 eV, as in HSE06. The band gap in HSE06 is 3.57 eV, and without phonons nothing is absorbed between the two.", "The transition across r²SCAN+U's least direct gap, at a point near k = (0.4, 0, −0.6), is weak: its Kane energy 2|p|²/m is 0.02 eV, as a mean over polarisations. That is summed over the 2 transitions within about 0.03 eV of the lowest. The first transition at that point whose mean Kane energy is 1 eV or more lies 2.25 eV higher.", "Direct absorption that is under 1 per μm, but can still matter in a thick piece, begins at the least direct gap of 3.59 eV.", "Some polarisation reaches 1 per μm at 3.62 eV, but from 3.97 to 4.52 eV none does, and only at 4.63 eV do they all. The first polarisation lies at 39° from a and the last at 30° from a, 69° apart. In between, the strongest absorption falls back to 0.00 per μm, at 4.32 eV.", "Up to 11 eV, the mean ε₂, smoothed by 0.1 eV, has a peak of 6.2 at 7.9 eV.", "A weaker band lies below the main absorption, and the onset at 1 per μm may be either's.", "The remaining notes are on the crystal's structure and ground state.", "The magnetic order is undecided, since the lowest states are too close to rank with confidence.", "The gap depends on the order: in r²SCAN+U and on the same k-points, another state, with opposed spins and no net moment, has a gap that is 0.05 eV wider."]}, "run_times": {"this_property": ["HSE06 single point with band energies (64 atoms, 6 k-points, bands at 2 k-points, spin-polarised): 2.6 min on 32 vCPUs (Intel Xeon).", "r²SCAN+U single point with independent-particle optics (64 atoms, 48 k-points, 519 bands, k·p interpolation between the k-points, spin-polarised): 9.6 min on 16 vCPUs (Intel Xeon).", "r²SCAN+U single point with independent-particle optics (64 atoms, 48 k-points, 1 k-point for the optics, 112 empty bands, spin-polarised): 4.5 min on 16 vCPUs (Intel Xeon).", "Together these used 5.2 vCPU-hours."]}}